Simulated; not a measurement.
{"material": "amorphous Sb₃₄In₁₁Te₅₅", "family": "selector and phase-change alloys", "design": {"base": "Te", "second": "In", "second_percent": 11, "third": "Sb", "third_percent": 34, "fourth": null, "fourth_percent": 0}, "nominal_atomic_percent": {"In": 11.0, "Sb": 34.0, "Te": 55.0}, "method": "One cell of this glass, which learned potentials quenched from the melt and DFT then relaxed. One cell's values scatter about the glass's. The melts were cooled under a load, which was chosen to bring six trial glasses near their measured densities. So fast a quench leaves more disorder than a real glass has, and the composition may really crystallise or unmix. VASP then calculated the cells in r²SCAN+rVV10 at one k-point, without spin. A cell counts as relaxed if no force is over 0.15 eV/Å. A learned potential proposes how the ions follow a strain or a field, and directions in which it slides are pinned. That can leave one cell's modulus a fifth too high. The moduli are Voigt's averages, an upper bound. Neighbours are counted within 0.4 Å of the sum of their covalent radii but not across four-membered rings, and their means are over the atoms. The mean bond length averages each kind of bond's median. The formation energy is from the elements' crystals and molecules, whose runs had their own cutoff and k-meshes, with no correction. The electrons' responses are plain r²SCAN's. The spectrum is of independent electrons on a finer mesh, with the empty bands raised by HSE06's shift. Tauc's line is fitted where α is 100,000 to 400,000 per cm. The index is at 1550 nm, from that spectrum alone. The index leaves out the defects' absorption, below the Tauc gap or under 0.25 eV in r²SCAN. A nearly gapless cell's index can be a fifth from the others'.", "check_against_measurements": {"summary": "Against measurements on chalcogenide films and glasses, this method's mean error, and its root-mean-square error in a change, were: density 3% low and 4% (32 cases, and 1 with no value); Young's modulus 14% low and 20% (32 cases); index 7% high and 11% (18 cases); dielectric constant κ 4% high and 24% (8 cases, and 2 with no value); Tauc gap 22% low and 29% (27 cases). Over amorphous materials of all sorts, they were 1% high and 2% for 50 bond lengths, and 1% high and 13% for 53 coordination numbers. Between like materials the Tauc gap did no better than predicting no change. There were too few cases to judge dielectric constant κ. No formation energy or thermal conductivity was compared.", "properties": {"density": {"bar": "met", "least_change_taken_as_resolved": "10%"}, "Young's modulus": {"bar": "missed, with an error in a change of 20%, against a bar of 13% and 44% for predicting no change", "least_change_taken_as_resolved": "22%"}, "refractive index": {"bar": "missed, with an error in a change of 11%, against a bar of 3.5% and 22% for predicting no change", "least_change_taken_as_resolved": "13%"}, "mean bond length": {"bar": "missed, with an error in a change of 2.7% among films, against a bar of 2% and 22% for predicting no change", "least_change_taken_as_resolved": "4%"}, "mean coordination number": {"bar": "missed, with an error in a change of 13% (15% among films), against a bar of 10% and 69% for predicting no change", "least_change_taken_as_resolved": "17%"}}, "failed": {"Tauc gap, between like materials": "an error in a change of 29%, against a bar of 9% and 24% for predicting no change"}}, "atoms_in_the_cell": {"In": 11, "Sb": 35, "Te": 56}, "density_g_per_cm3": 5.897, "youngs_modulus_gpa": 22.779, "mean_coordination": 3.118, "mean_bond_length_angstrom": 2.911, "formation_energy_ev_per_atom": -0.073, "bulk_modulus_gpa": 20.612, "shear_modulus_gpa": 8.656, "failures": [], "structure_from_the_learned_potential": {"cubic_cell_side_angstrom": 15.085, "positions_angstrom": {"In": [[9.243, 9.697, 5.233], [2.833, 9.407, 6.648], [12.528, 4.702, 7.839], [12.843, 8.908, 7.63], [13.358, 12.432, 2.128], [7.173, 11.857, 12.529], [12.641, 0.391, 10.128], [1.307, 2.484, 9.189], [1.038, 10.592, 13.832], [7.293, 6.824, 14.589], [9.957, 11.934, 8.378]], "Sb": [[5.907, 4.375, 0.461], [1.885, 6.875, 14.0], [4.368, 4.723, 8.433], [9.561, 3.792, 5.625], [13.415, 8.095, 0.697], [2.022, 3.983, 3.241], [7.913, 3.764, 2.483], [8.692, 0.495, 10.458], [0.963, 1.068, 4.254], [5.297, 7.376, 4.318], [0.343, 11.451, 9.214], [12.813, 5.595, 3.034], [10.366, 9.473, 12.286], [5.191, 1.708, 11.948], [13.95, 8.049, 11.444], [5.326, 1.126, 4.259], [1.458, 0.226, 13.128], [4.756, 0.652, 8.108], [7.123, 11.325, 8.372], [13.57, 1.295, 2.76], [8.048, 6.333, 8.228], [2.111, 14.691, 2.067], [7.631, 0.906, 2.465], [10.81, 5.266, 13.302], [12.355, 13.452, 12.205], [7.073, 0.095, 6.357], [6.067, 12.461, 5.823], [0.716, 5.045, 5.654], [9.621, 10.59, 1.624], [5.19, 9.868, 0.895], [12.376, 0.932, 13.733], [0.212, 13.493, 5.381], [3.081, 12.366, 9.352], [4.127, 4.323, 12.572], [4.105, 2.083, 1.22]], "Te": [[2.18, 4.912, 10.431], [8.18, 5.147, 12.249], [3.872, 6.066, 2.123], [7.206, 11.791, 0.304], [9.546, 1.093, 4.804], [2.744, 0.476, 10.494], [10.369, 14.744, 8.316], [12.638, 14.113, 4.37], [6.774, 4.667, 6.266], [13.846, 2.149, 8.107], [14.871, 4.283, 1.513], [12.525, 9.776, 2.86], [8.621, 12.062, 3.84], [1.173, 8.642, 1.053], [14.56, 7.287, 4.473], [14.332, 5.915, 13.243], [14.633, 1.938, 12.06], [7.119, 8.728, 6.802], [0.172, 10.288, 6.511], [6.353, 13.732, 9.872], [13.251, 10.085, 13.823], [11.955, 10.661, 10.01], [14.421, 6.665, 8.784], [9.828, 7.226, 4.032], [6.264, 2.731, 9.523], [10.364, 3.629, 1.069], [7.786, 9.522, 11.131], [4.452, 12.653, 12.399], [3.025, 6.562, 6.404], [2.875, 2.466, 6.775], [3.33, 13.208, 6.647], [10.475, 0.632, 0.981], [5.1, 8.355, 13.629], [2.274, 3.067, 14.333], [3.277, 12.049, 14.879], [12.795, 3.559, 5.019], [9.274, 13.83, 12.58], [11.071, 7.08, 10.971], [10.911, 2.363, 11.534], [1.052, 12.015, 2.731], [0.214, 12.874, 12.086], [14.448, 14.818, 0.462], [14.586, 13.923, 8.249], [11.532, 11.054, 6.156], [7.492, 2.622, 13.633], [10.007, 3.516, 8.445], [10.966, 6.921, 6.655], [4.565, 13.715, 3.221], [1.881, 8.726, 11.83], [7.292, 8.068, 2.296], [4.105, 9.792, 9.067], [5.741, 6.655, 10.022], [11.036, 12.765, 0.439], [10.132, 7.56, 14.924], [4.044, 9.914, 4.181], [5.901, 0.367, 15.05]]}}, "structure_relaxed_by_dft": {"cubic_cell_side_angstrom": 15.28, "positions_angstrom": {"In": [[9.109, 9.838, 5.288], [2.611, 9.322, 6.461], [12.776, 4.891, 7.944], [12.843, 9.344, 7.724], [13.606, 12.661, 2.128], [7.332, 11.896, 12.601], [12.769, 0.468, 10.323], [1.363, 2.356, 9.287], [1.172, 10.745, 14.026], [7.353, 6.931, 14.671], [9.935, 12.172, 8.523]], "Sb": [[6.082, 4.524, 0.628], [1.936, 6.923, 14.264], [4.469, 4.681, 8.335], [9.77, 3.933, 5.748], [13.7, 8.311, 0.803], [1.804, 3.666, 3.442], [8.103, 3.869, 2.585], [8.807, 0.601, 10.71], [0.834, 0.983, 4.276], [5.369, 7.442, 4.308], [0.305, 11.59, 9.341], [12.971, 5.614, 3.078], [10.542, 9.56, 12.463], [5.253, 1.73, 11.963], [14.232, 8.129, 11.618], [5.498, 1.189, 4.356], [1.51, 0.099, 13.151], [4.859, 0.488, 8.134], [7.09, 11.543, 8.626], [13.61, 1.251, 2.798], [8.001, 6.543, 8.293], [2.168, 14.854, 2.114], [7.857, 1.009, 2.651], [10.871, 5.395, 13.516], [12.404, 13.754, 12.467], [7.177, 0.064, 6.449], [6.154, 12.659, 6.046], [0.594, 4.934, 5.782], [9.885, 10.752, 1.645], [5.549, 10.064, 1.045], [12.585, 1.087, 13.921], [0.089, 13.596, 5.581], [3.118, 12.248, 9.356], [4.169, 4.339, 12.519], [4.276, 2.284, 1.137]], "Te": [[2.291, 4.864, 10.421], [8.246, 5.249, 12.424], [4.049, 5.887, 2.269], [7.567, 11.91, 0.169], [9.853, 1.267, 4.848], [2.857, 0.324, 10.583], [10.415, 15.007, 8.543], [12.751, 14.239, 4.421], [6.893, 4.729, 6.329], [14.034, 2.252, 8.246], [15.002, 4.143, 1.608], [12.829, 9.982, 2.951], [8.124, 11.907, 3.679], [1.256, 8.718, 1.112], [14.822, 7.198, 4.491], [14.587, 6.003, 13.44], [14.938, 1.89, 12.07], [7.015, 8.931, 6.925], [0.004, 10.54, 6.494], [6.497, 14.025, 10.084], [13.589, 10.28, 14.073], [12.026, 10.903, 10.092], [14.579, 6.979, 8.871], [10.102, 7.407, 4.258], [6.347, 2.662, 9.501], [10.493, 3.677, 1.043], [7.99, 9.49, 11.297], [4.663, 12.902, 12.643], [2.989, 6.483, 6.297], [2.913, 2.417, 6.83], [3.317, 13.211, 6.695], [10.629, 0.73, 0.843], [5.151, 8.568, 13.964], [2.41, 3.001, 14.376], [3.405, 12.196, 15.073], [12.923, 3.677, 5.174], [9.383, 14.026, 12.746], [11.327, 7.176, 11.167], [11.055, 2.495, 11.73], [1.118, 12.278, 2.82], [0.156, 12.972, 12.198], [14.645, 15.076, 0.517], [14.728, 14.118, 8.422], [11.337, 11.359, 6.146], [7.501, 2.65, 13.786], [10.233, 3.718, 8.55], [11.14, 7.213, 6.853], [4.654, 13.994, 3.321], [1.965, 8.766, 12.076], [7.408, 8.066, 2.265], [3.767, 9.557, 8.967], [5.751, 6.634, 10.065], [11.228, 12.972, 0.542], [10.166, 7.745, 15.068], [3.93, 9.892, 4.037], [6.09, 0.484, 0.017]]}}, "run_times": ["melt and quench on a learned NEP in LAMMPS, and an anneal on PET-MAD-S 1.6, 6 runs (98 to 102 atoms): 1,399 to 1,797 s each on 4 vCPUs (AMD EPYC).", "r²SCAN+rVV10 relaxation in VASP, 6 runs (98 to 102 atoms): 813 to 1,440 s each on 16 vCPUs (AMD EPYC, Intel Xeon).", "r²SCAN response to a field in VASP, 3 runs (98 to 102 atoms): 2,693 to 5,610 s each on 16 vCPUs (AMD EPYC).", "r²SCAN+rVV10 force constants in VASP, 3 runs (98 to 102 atoms): 566 to 825 s each on 16 vCPUs (AMD EPYC, Intel Xeon).", "r²SCAN+rVV10 elastic constants in VASP, 6 runs (98 to 102 atoms): 907 to 1,351 s each on 16 vCPUs (AMD EPYC, Intel Xeon).", "HSE06 levels in VASP, 4 runs (98 to 102 atoms): 229 to 380 s each on 16 vCPUs (AMD EPYC).", "r²SCAN optical spectrum in VASP, 4 runs (98 to 102 atoms): 542 to 801 s each on 16 vCPUs (AMD EPYC).", "r²SCAN response to a field in VASP, with no result: 64 s on 16 vCPUs (Intel Xeon)."]}